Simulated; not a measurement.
{"formula": "Fe2RhPt6", "space_group": "C2/m", "property": "electric field gradients and quadrupole couplings", "method": {"name": "r²SCAN", "program": "dft", "known_error": "These runs use the DFT code's usual PAW data, as the ground state did."}, "notes": ["The gradients are for atoms at rest. Vzz is the tensor's principal value of largest size. A site's number counts its element's sites in the structure's order.", "Spin–orbit coupling is left out, which can move the gradients at and beside Pt. In our tests it moved some heavy elements' by next to nothing, and Bi's in Bi₂Se₃ by over half.", "The gradients are those of the magnetic state, whose order, uneven filling of the orbitals or slight distortion can give a site a gradient or an asymmetry that the structure's symmetry forbids. Where it makes a site's atoms differ, the largest is given.", "The remaining notes are on the crystal's structure and ground state.", "r²SCAN puts the magnetic metals Cr, Fe and Co too low in energy beside many of their compounds, so one that has been made can seem unstable, most of all where that element is among its competing phases.", "r²SCAN can give a metal moments that are too large, or that the real one lacks, and can choose the wrong order."], "caution": "Some of these results are doubtful; see the notes after them.", "values": {"sites": {"Fe": {"Vzz_1e21_V_per_m2": -1.31, "asymmetry": 0.82}, "Rh": {"Vzz_1e21_V_per_m2": 1.53, "asymmetry": 0.11}, "Pt1": {"Vzz_1e21_V_per_m2": -3.49, "asymmetry": 0.77, "Vzz_axis": "at 73° to its shortest bond (to Fe)"}, "Pt2": {"Vzz_1e21_V_per_m2": 4.73, "asymmetry": 0.32, "Vzz_axis": "at 50° to its shortest bond (to Fe)"}, "Pt3": {"Vzz_1e21_V_per_m2": -1.09, "asymmetry": 0.16, "Vzz_axis": "at 45° to its shortest bond (to Fe)"}}}, "structure": {"cell": {"a": 8.729, "b": 3.884, "c": 8.224, "beta": 109.68}, "sites": [["Fe", "4i", 0.3375, 0, 0.4395], ["Rh", "2a", 0, 0, 0], ["Pt", "4i", 0.013, 0, 0.3427], ["Pt", "4i", 0.322, 0, 0.7614], ["Pt", "4i", 0.3351, 0, 0.1127]], "relaxed_in": "r²SCAN", "starting_structure": "a calculated one from the Alexandria database"}, "ground_state": {"method": "r²SCAN", "program": "dft", "energy_above_hull_meV_per_atom": 64, "magnetic_order": "ferromagnetic"}, "notes_on_the_results": {"notes": ["By Löwdin's projections in the DFT code, Pt1's d orbitals hold 9.02 electrons, and dxy + dx²−y² − (dxz + dyz)/2 − dz² is +0.03, with z along the axis of Vzz; Pt2's d orbitals hold 9.01 electrons, and dxy + dx²−y² − (dxz + dyz)/2 − dz² is −0.03, with z along the axis of Vzz; Pt3's d orbitals hold 8.96 electrons, and dxy + dx²−y² − (dxz + dyz)/2 − dz² is −0.04, with z along the axis of Vzz. These counts move charge from anions to cations, so they compare only between sites with like neighbours, and to about 0.03 electron. A positive imbalance makes Vzz more positive, but uneven p orbitals, which aren't counted, often outweigh it.", "The gradient at Pt1, Pt2 and Pt3 is what is left of large parts that cancel.", "At Fe and Rh, a coarser mesh of k-points may change the gradient by up to a quarter, or by 0.04 × 10²¹ V/m² where it is small.", "We haven't compared a gradient at Pt1, Pt2 and Pt3 with measurement, so the known error doesn't cover it.", "Where the asymmetry is near 1, Vzz's sign and axis say little."]}, "run_times": {"this_property": ["r²SCAN single point with electric field gradients (9 atoms, 3,267 k-points, spin-polarised): 4.8 min on 16 vCPUs (Intel Xeon).", "r²SCAN single point with electric field gradients on a coarser k-mesh as a check (9 atoms, 1,512 k-points, spin-polarised): 2.9 min on 16 vCPUs (Intel Xeon).", "r²SCAN single point (9 atoms, 960 k-points, spin-polarised): 1.7 min on 16 vCPUs (Intel Xeon).", "Together these used 2.5 vCPU-hours."]}}